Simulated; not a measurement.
{"formula": "Mn2PtS6", "space_group": "C2/m", "property": "refractive index and optical absorption", "method": {"name": "r²SCAN+rVV10 by independent particles, moved to HSE06's gap, without excitons, local fields, phonons or spin–orbit coupling", "program": "dft", "known_error": "We have no test on magnets, and in our tests on 54 other crystals with direct gaps over 1.2 eV, it missed the refractive index measured below the gap by 3% on average."}, "notes": ["In a magnet one shift for all transitions is crude, and those within an ion's own shell, which colour many such crystals, are missing. Local fields would lower the index and the absorption most for light polarised perpendicular to its layers. In our tests on four layered semiconductors, that index less the one within the layers was 0.2 to 0.6 too high, so a large birefringence may be half the real one, and a small one many times too small or of the wrong sign. If p, d or f levels of Pt form a band edge, spin–orbit coupling mixes them, which can brighten a weak or forbidden transition, though not one that parity forbids, and can shrink the spread between polarisations.", "The onsets share the error of HSE06's gap. In our tests on 44 magnetic insulators of 3d metals, HSE06 missed the measured gap, mostly an edge of absorption, by 0.7 eV on average, and was usually too wide.", "The remaining notes are on the crystal's structure and ground state.", "Without a U, the gap in r²SCAN+rVV10 of a compound with moments on an open d shell can be several times too narrow.", "r²SCAN+rVV10 can choose the wrong magnetic order, or give one to a crystal that really has none."], "values": {"refractive_index_at_long_wavelengths": 3.64, "electronic_permittivity": 13.3, "refractive_index_at_589_nm": 4.17, "refractive_index_at_589_nm_by_polarisation": {"along b": 3.83, "at 33° from a": 3.54, "at 47° from c": 5.03}, "birefringence_at_long_wavelengths": 0.767, "birefringence_at_589_nm": 1.486, "abbe_number": null, "onset_of_direct_absorption_at_1_per_μm_eV": 1.41, "onset_above_band_gap_eV": 0.33, "onset_of_direct_absorption_at_10_per_μm_eV": 1.62, "direct_absorption_at_589_nm_per_μm": 39, "efficiency_of_an_ideal_solar_cell_0.5_μm_thick_by_direct_absorption_percent": 24.4}, "structure": {"cell": {"a": 15.04, "b": 3.42, "c": 6.907, "beta": 104.62}, "sites": [["Mn", "4i", 0.3313, 0, 0.6645], ["Pt", "2a", 0, 0, 0], ["S", "4i", 0.1639, 0, 0.0993], ["S", "4i", 0.1709, 0, 0.5698], ["S", "4i", 0.4925, 0, 0.7578]], "relaxed_in": "r²SCAN+rVV10", "starting_structure": "a calculated one from the Alexandria database"}, "ground_state": {"method": "r²SCAN+rVV10", "program": "dft", "energy_above_hull_meV_per_atom": 20, "magnetic_order": "antiferromagnetic"}, "notes_on_the_results": {"notes": ["Every transition is moved up by 0.30 eV, which makes the least direct gap 1.21 eV, as in HSE06. The band gap in HSE06 is 1.09 eV, and without phonons nothing is absorbed between the two.", "The transition across r²SCAN+rVV10's least direct gap is forbidden or nearly so: its Kane energy 2|p|²/m is under 0.01 eV. The first transition at that point whose mean Kane energy is 1 eV or more lies 0.58 eV higher.", "Some polarisation reaches 1 per μm at 1.31 eV, and at 1.45 eV all of them do, a spread of 0.14 eV. The first polarisation lies at 6° from c and the last perpendicular to the bc plane, 83° apart.", "Up to 8 eV, the mean ε₂, smoothed, has peaks of 15 at 2.3 eV and 14 at 3.5 eV.", "Light of 589 nm lies above the direct gap, so the index there is the real part of a complex one, which we haven't tested and which can change fast with the wavelength. The mean index doesn't rise from 656 nm to 486, where it is 4.57 and 3.57, so it has no Abbe number.", "Sunlight (AM1.5G) offers 44.5 mA/cm² above the band gap of 1.09 eV, of which a film 500 nm thick on a mirror, with no reflection at its front, absorbs 33.7 by direct transitions. With only the radiative loss of a perfect absorber with that gap, a film's efficiency would be 24.4%."]}, "run_times": {"this_property": ["HSE06 single point with band energies (18 atoms, 24 k-points, bands at 9 k-points, spin-polarised): 66 s on 16 vCPUs (AMD EPYC).", "PBEsol+U single point, 6 runs (18 atoms, 10 k-points, spin-polarised): 9 to 15 s each on 4 vCPUs (AMD EPYC), summing to 72 s.", "PBEsol+U search for the lowest filling of the orbitals (18 atoms, 10 k-points, spin-polarised, light settings): 9 s on 4 vCPUs (AMD EPYC).", "HSE06 single point with band energies (18 atoms, 24 k-points, bands at 9 k-points, spin-polarised): 8.1 min on 16 vCPUs (AMD EPYC).", "r²SCAN+rVV10 single point with independent-particle optics, 2 runs (18 atoms, 144 k-points, spin-polarised): 42 s (1 k-point for the optics, 56 empty bands) and 17 min (97 empty bands) on 16 vCPUs (AMD EPYC).", "Together these used 7.3 vCPU-hours."]}}